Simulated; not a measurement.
{"formula": "NaCuUSe3", "space_group": "Cmcm", "property": "refractive index and optical absorption", "method": {"name": "r²SCAN by independent particles, moved to HSE06's gap, without excitons, local fields, phonons or spin–orbit coupling", "program": "dft", "known_error": "In our test on PbTe, whose gap spin–orbit coupling nearly closes, this method falsely made it a solar cell of 28% efficiency."}, "notes": ["Spin–orbit coupling, which is left out, splits a partly filled f shell, and may change the gap and this spectrum markedly.", "The onsets share the error of HSE06's gap. We have no test on such magnets, and in our tests on four magnetic dioxides of actinides HSE06 missed the measured gap by 0.3 eV on average.", "Coordinates of k are in the reciprocal axes of the conventional cell.", "The remaining notes are on the crystal's structure and ground state.", "A partly filled 5f shell has several states in r²SCAN, and a calculation can end in one that is up to 0.1 eV per atom above the lowest, with another gap and another ranking of the magnetic orders.", "The ground state's moments on uranium are the spins alone, without the orbital moments that spin–orbit coupling brings. The real moments on uranium, and their order, may be quite different, or they may vanish.", "r²SCAN puts the filled 5f levels of uranium too high and the empty ones too low, so the real gap may be much wider than r²SCAN's.", "With spin–orbit coupling a gap in r²SCAN is usually too narrow, so it needn't be nearer the real one than the gap without.", "r²SCAN can choose the wrong magnetic order, or give one to a crystal that really has none."], "caution": "Some of these results are doubtful; see the notes after them.", "structure": {"cell": {"a": 4.054, "b": 13.469, "c": 10.74}, "sites": [["Na", "4c", 0, 0.2456, 0.25], ["Cu", "4c", 0, 0.5276, 0.25], ["U", "4a", 0, 0, 0], ["Se", "4c", 0, 0.9217, 0.25], ["Se", "8f", 0, 0.3632, 0.5723]], "relaxed_in": "r²SCAN", "starting_structure": "a calculated one from the Alexandria database"}, "values": {"refractive_index_at_long_wavelengths": 2.5, "electronic_permittivity": 6.27, "refractive_index_at_589_nm": 2.77, "refractive_index_at_589_nm_by_polarisation": {"along a": 2.84, "along b": 2.45, "along c": 2.98}, "birefringence_at_long_wavelengths": 0.308, "birefringence_at_589_nm": 0.538, "abbe_number": null, "onset_of_direct_absorption_at_1_per_μm_eV": 2.34, "onset_above_band_gap_eV": 0.37, "onset_of_direct_absorption_at_10_per_μm_eV": 2.46, "direct_absorption_at_589_nm_per_μm": 0, "efficiency_of_an_ideal_solar_cell_0.5_μm_thick_by_direct_absorption_percent": 13.4}, "ground_state": {"method": "r²SCAN", "program": "dft", "energy_above_hull_meV_per_atom": 0, "magnetic_order": "ferromagnetic", "kind_of_order_is_decided_in_this_method": false}, "notes_on_the_results": {"notes": ["Spin–orbit coupling takes much of r²SCAN's gap, so this spectrum, which lacks it, may be far from the real one.", "Every transition is moved up by 1.61 eV, which makes the least direct gap 2.21 eV, as in HSE06. The band gap in HSE06 is 1.97 eV, and without phonons nothing is absorbed between the two.", "The transition across r²SCAN's least direct gap, at a point near k = (0.27, 0.86, 0), is forbidden or nearly so: its Kane energy 2|p|²/m is under 0.01 eV. No transition at that point up to 3.0 eV higher has a mean Kane energy of 1 eV.", "Some polarisation reaches 1 per μm at 2.31 eV, and at 2.47 eV all of them do, a spread of 0.16 eV. By axis, it is first reached at 2.38 eV along a, 2.47 eV along b and 2.31 eV along c.", "Up to 9 eV, the mean ε₂, smoothed by 0.1 eV, has peaks of 2.2 at 2.6 eV, 3.8 at 3.7 eV and 7.5 at 5.9 eV.", "The mean index rises by 0.1994 from 656 to 486 nm, for an Abbe number of 8.9, which doesn't count, since the crystal absorbs at or near those wavelengths.", "Sunlight (AM1.5G) offers 15.2 mA/cm² above the band gap of 1.97 eV, of which a film 500 nm thick on a mirror, with no reflection at its front, absorbs 8.8 by direct transitions. With only the radiative loss of a perfect absorber with that gap, a film's efficiency would be 13.4%. That is as uncertain as the absorption near the edge.", "The shift exceeds the gap that it corrects, so the strength of the absorption near the edge is uncertain. Where that absorption is strong, the index is uncertain too, even at long wavelengths. In a magnet one shift for all transitions is crude, and those within an ion's own shell, which colour many such crystals, are missing. With uranium, spin–orbit coupling could lower the edge by anything from almost nothing to about 1.2 eV, and no value from this spectrum is corrected for that. If p, d or f levels of uranium form a band edge, spin–orbit coupling mixes them, which can brighten a weak or forbidden transition, though not one that parity forbids, and can shrink the spread between polarisations. r²SCAN misplaces the f levels of uranium, so the transitions from or to them are unreliable.", "The remaining notes are on the crystal's structure and ground state.", "The magnetic order is undecided, since the lowest states are too close to rank with confidence.", "The gap depends on the order: in r²SCAN and on the same k-points, another state, with opposed spins and no net moment, has a gap that is 0.05 eV wider."]}, "run_times": {"this_property": ["HSE06 single point with band energies, 2 runs (12 atoms, 24 k-points, bands at 5 k-points, spin-polarised): 10 to 16 min each on 16 vCPUs (Intel Xeon).", "PBEsol+U single point, 2 runs (12 atoms, 12 k-points, spin-polarised): 24 to 67 s each on 4 vCPUs (Intel Xeon).", "PBEsol+U search for the lowest filling of the orbitals (12 atoms, 12 k-points, spin-polarised, light settings): 3.5 min on 4 vCPUs (Intel Xeon).", "r²SCAN single point with independent-particle optics, 2 runs (12 atoms, 160 k-points, spin-polarised): 3.0 min (1 k-point for the optics, 43 empty bands) and 32 min (78 empty bands, k·p interpolation between the k-points) on 16 vCPUs (Intel Xeon).", "Together these used 17 vCPU-hours."]}}